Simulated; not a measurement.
{"formula": "LaScS3", "space_group": "Pnma", "property": "refractive index and optical absorption", "method": {"name": "r²SCAN by independent particles, moved to HSE06's gap, without excitons, local fields, phonons or spin–orbit coupling", "program": "dft", "known_error": "In our tests on 54 crystals with direct gaps over 1.2 eV, it missed the refractive index measured below the gap by 3% on average, while Abbe numbers were about a quarter too high, and absorption near the edge was often only half the measured."}, "notes": ["r²SCAN misplaces the f levels of La, so the transitions from or to them are unreliable."], "caution": "Some of these results are doubtful; see the notes after them.", "values": {"refractive_index_at_long_wavelengths": 2.74, "electronic_permittivity": 7.51, "refractive_index_at_589_nm": 3.03, "refractive_index_at_589_nm_by_polarisation": {"along a": 2.98, "along b": 3.05, "along c": 3.05}, "birefringence_at_long_wavelengths": 0.06, "birefringence_at_589_nm": 0.071, "abbe_number": null, "onset_of_direct_absorption_at_1_per_μm_eV": 2.44, "onset_above_band_gap_eV": 1.46, "onset_of_direct_absorption_at_10_per_μm_eV": 2.98, "direct_absorption_at_589_nm_per_μm": 0.21, "efficiency_of_an_ideal_solar_cell_0.5_μm_thick_by_direct_absorption_percent": 6.1}, "structure": {"cell": {"a": 8.124, "b": 3.952, "c": 13.515}, "sites": [["La", "4c", 0.0825, 0.25, 0.1735], ["Sc", "4c", 0.3393, 0.25, 0.9457], ["S", "4c", 0.1924, 0.25, 0.7836], ["S", "4c", 0.3413, 0.25, 0.5149], ["S", "4c", 0.481, 0.25, 0.113]], "relaxed_in": "r²SCAN", "starting_structure": "a calculated one from the Alexandria database"}, "ground_state": {"method": "r²SCAN", "program": "dft", "energy_above_hull_meV_per_atom": 33, "magnetic_order": "none"}, "notes_on_the_results": {"notes": ["Every transition is moved up by 0.44 eV, which makes the least direct gap 0.98 eV, as in HSE06. That is also its band gap.", "The transition across r²SCAN's least direct gap, at Γ, is forbidden or nearly so: its Kane energy 2|p|²/m is under 0.01 eV. The first transition at that point whose mean Kane energy is 1 eV or more lies 1.73 eV higher.", "Direct absorption that is under 1 per μm, but can still matter in a thick piece, begins at the least direct gap of 0.98 eV.", "Some polarisation reaches 1 per μm at 2.37 eV, and at 2.47 eV all of them do, a spread of 0.10 eV. By axis, it is first reached at 2.37 eV along a, 2.47 eV along b and 2.44 eV along c.", "Up to 8 eV, the mean ε₂, smoothed by 0.1 eV, has a peak of 9.6 at 5.7 eV.", "Light of 589 nm lies above the direct gap, so the index there is the real part of a complex one, which we haven't tested and which can change fast with the wavelength. The mean index rises by 0.3333 from 656 to 486 nm, for an Abbe number of 6.1, which doesn't count, since the crystal absorbs at or near those wavelengths.", "Sunlight (AM1.5G) offers 49.5 mA/cm² above the band gap of 0.98 eV, of which a film 500 nm thick on a mirror, with no reflection at its front, absorbs 10.3. With only the radiative loss of a perfect absorber with that gap, a film's efficiency would be 6.1%.", "The onsets share the error of HSE06's gap. In our tests on 27 semiconductors to which it gave under 1 eV, HSE06 missed the measured gap by 0.2 eV on average.", "The remaining notes are on the crystal's structure and ground state.", "The crystal lies 33 meV per atom above another structure of this formula, one from the Materials Project in space group Pnma too but with its atoms arranged differently.", "At its size, the gap in r²SCAN is typically 20 to 40% too narrow, by our tests, and can be under half the real one."]}, "run_times": {"this_property": ["HSE06 single point with band energies (20 atoms, 32 k-points, bands at 1 k-point): 20 s on 32 vCPUs (AMD EPYC).", "r²SCAN single point with independent-particle optics (20 atoms, 72 k-points, 230 bands, k·p interpolation between the k-points): 2.6 min on 4 vCPUs (AMD EPYC).", "r²SCAN single point with independent-particle optics (20 atoms, 72 k-points, 1 k-point for the optics, 97 empty bands): 33 s on 4 vCPUs (AMD EPYC).", "Together these used 23 vCPU-minutes."]}}